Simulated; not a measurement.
{"formula": "SnPO4", "space_group": "P2_1/c", "property": "band gap under pressure", "method": {"name": "r²SCAN, from cells of slightly less and more volume with the shape and atoms relaxed, at 0 K", "program": "dft", "known_error": "In our tests of r²SCAN on nine mostly stiff crystals without moments, the gap's dE/d ln V was on average 1.0 eV from the measured one and its dE/dP 7 meV per GPa, though a soft crystal's error per GPa can be many times that."}, "notes": ["The slopes leave out spin–orbit coupling, which can change them.", "The remaining notes are on the crystal's structure and ground state.", "The gap in r²SCAN is typically 20 to 30% too narrow, by our tests."], "caution": "Some of these results are doubtful; see the notes after them.", "values": {"gap_slope_with_pressure_meV_per_GPa": null, "gap_slope_with_log_volume_eV": null, "least_direct_gap_slope_with_log_volume_eV": -1.47, "hydrostatic_bulk_modulus_GPa": 46.0}, "structure": {"cell": {"a": 4.882, "b": 15.014, "c": 9.921, "beta": 117.6}, "sites": [["Sn", "4e", 0.0931, 0.099, 0.4213], ["Sn", "4e", 0.1766, 0.1415, 0.9481], ["P", "4e", 0.1795, 0.7395, 0.8922], ["P", "4e", 0.4607, 0.524, 0.7048], ["O", "4e", 0.0254, 0.6786, 0.4212], ["O", "4e", 0.068, 0.7327, 0.719], ["O", "4e", 0.1168, 0.6539, 0.955], ["O", "4e", 0.1252, 0.5423, 0.6727], ["O", "4e", 0.3258, 0.0055, 0.624], ["O", "4e", 0.4226, 0.1071, 0.84], ["O", "4e", 0.4663, 0.2517, 0.5355], ["O", "4e", 0.4719, 0.0613, 0.1219]], "relaxed_in": "r²SCAN", "starting_structure": "a guess, made by putting other elements into another crystal's structure, and relaxing or resizing it with learned potentials"}, "ground_state": {"method": "r²SCAN", "program": "dft", "energy_above_hull_meV_per_atom": 0, "band_gap_eV": 4.02, "band_gap_with_spin_orbit_eV": 4.0, "magnetic_order": "none"}, "notes_on_the_results": {"notes": ["With 2% less and more volume (steps of 0.02 in ln V), and the shape and atoms relaxed, the pressure changes by +0.97 and −0.87 GPa, which is a bulk modulus of 46.0 GPa. Each 1% of volume changes a by 0.44%, b by 0.48% and c by 0.33%, and the angles too.", "The r²SCAN gap changes by +44 meV when squeezed and by −35 meV when stretched. Those make no single slope. The squeezed side alone gives a dE/d ln V of −2.18 eV and the stretched side −1.73, and neither counts as a result.", "The least direct gap changes by +33 meV when squeezed and by −26 meV when stretched, so its dE/d ln V is −1.47 eV and its dE/dP is 32.0 meV per GPa.", "The remaining notes are on the crystal's structure and ground state.", "Learned potentials relaxed some other structures of this formula and put them higher, and DFT didn't calculate them, so one may still be lower."]}, "run_times": {"this_property": ["r²SCAN relaxation in a fixed cell, 7 runs (48 atoms, 64 k-points): from 29 s (3 steps) to 2.4 min (7 steps) on 16 vCPUs, summing to 9.9 min.", "r²SCAN single point with band energies, 3 runs (48 atoms, 16 k-points, bands at 35 k-points): 27 to 31 s each on 16 vCPUs, summing to 89 s.", "Together these used 3.0 vCPU-hours."]}}